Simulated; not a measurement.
{"material": "P6₃/mmc Mo₂GaC(0001) on Fd-3m HfW₂(111)", "family": "joints between two conductors", "design": {"substrate": "HfW2", "film": "Mo2GaC", "fit": 1}, "method": "One abrupt interface between two stoichiometric slabs in vacuum, at 0 K, with the film strained to the substrate. Indices are on the axes of each space group's standard setting. Each crystal was relaxed beforehand in r²SCAN+rVV10 in VASP. The learned potential PET-MAD ranked its faces and endings, and with D3 chose the arrangement, and but for magnetic metals and some other magnets set the film's thinning and inner displacements and each slab's far face, which DFT holds as they are. r²SCAN+rVV10 in our DFT code (PAW, 480 eV, dipole correction) relaxed up to 6 Å on each side of the interface, and the same atoms of each slab alone, for up to three pairs of endings. The values are those of the pair with the highest work of separation less the cost of its two cuts, which is the potential's less what the bare slabs gain in DFT.", "check_against_measurements": {"summary": "The works were compared with published values for 30 pairs. The 6 pairs of solid elements, whose values rest on estimated surface energies, were 0.27 J/m² off (root mean square), but the 24 of a metal on a carbide, nitride or boride, mostly measured as liquid drops and then raised by 28% (the median by which the solid metals' calculated surface energies exceed their liquids' measured surface tensions), were 1.3 J/m² too high on average, and their differences hardly beat predicting none (1.15 against 1.26 J/m²). The work functions of 41 faces, nearly all of elements, were 0.31 eV off, and 0.11 eV too low on average. Works between other compounds, and the distance, are unchecked. About a fifth of the library was added after this comparison: most of its magnets, ordered alloys and semimetals, every crystal of over 24 atoms, and those with Pr, Nd or a noble gas.", "properties": {"work of separation": {"bar": "missed, with an error in a change of 1.18 J/m², against a bar of 0.45 and 1.44 for predicting no change", "least_change_taken_as_resolved": "1.45 J/m²"}, "contact potential": {"bar": "missed, with an error in a change of 0.41 eV, against a bar of 0.30 and 0.82 for predicting no change", "least_change_taken_as_resolved": "0.45 eV"}}}, "warnings": ["Nothing tests how far the two crystals would react in time, or whether this interface could be grown. Other faces, endings or oxygen contents can give very different values."], "substrate": {"formula": "HfW2", "space_group": "Fd-3m", "lattice_lengths_A": [7.558, 7.558, 7.558], "face": "(111)", "cells_in_the_ending": 1, "outer_planes_before_relaxing": "W₃, Hf at 1.6 Å, W at 2.2 Å, Hf at 2.7 Å", "on_the_relaxed_bare_face": "each element's outermost atom lies at a depth of 0.0 Å for W and 1.5 Å for Hf", "bare_work_function_eV": 5.12}, "film": {"formula": "Mo2GaC", "space_group": "P6_3/mmc", "lattice_lengths_A": [3.046, 3.046, 13.104], "face": "(0001)", "cells_in_the_ending": 1, "outer_planes_before_relaxing": "Mo, C at 1.2 Å, Mo at 2.3 Å", "on_the_relaxed_bare_face": "each element's outermost atom lies at a depth of 0.0 Å for Mo, 1.1 Å for C and 4.3 Å for Ga", "note": "The lattice lengths are the unstrained crystal's, and the bare levels the strained film's.", "bare_work_function_eV": 4.73}, "fit": "3 cells of Mo₂GaC(0001) on 1 of HfW₂(111), with [01-10] along [10-1], in 24.7 Å² and 42 atoms; the film is strained by +1.3% and +1.3% in the plane and −1.7% along its normal", "values": {"work_of_separation_J_per_m2": 6.34, "shortest_distance_across_A": 2.77, "contact_potential_eV": -0.39}, "standard_errors": {}, "definitions": {"work_of_separation_J_per_m2": "The energy to part the interface into two relaxed slabs, with the film still strained.", "shortest_distance_across_A": "The shortest distance between an atom of the substrate and one of the film.", "contact_potential_eV": "The film's work function less the substrate's, on the bare faces that join."}, "search": ["the learned potential PET-MAD, with D3's dispersion, relaxed 48 placings of 6 pairs of endings, and has a work of separation of 6.92 J/m² for this one", "HfW₂ ends, before relaxing and in one cell of its face, in W₃, Hf at 1.6 Å, W at 2.2 Å, Hf at 2.7 Å", "Mo₂GaC ends, before relaxing and in one cell of its face, in Mo, C at 1.2 Å, Mo at 2.3 Å"], "other_endings": ["in the same DFT with HfW₂ ending in Hf, W at 0.5 Å, Hf at 1.1 Å, W₃ at 2.7 Å, which ranks 0.74 J/m² behind: contact potential +0.98 eV and work of separation 5.58 J/m², with a bare work function of 3.75 eV for HfW₂ and Mo–Hf nearest across (its joined cell's furthest atom, of Hf, moved 0.31 Å)"], "bonding": "shortest distance across 2.77 Å (Mo–W, the film's atom first); contacts within 1.17 times their covalent radii and 0.7 Å of both atoms' shortest: Mo–W 48.5 per nm² at 2.77–3.41 Å, Mo–Hf 4.0 per nm² at 3.66 Å", "structure": {"cell_A": [[5.344, 0.0, 0.0], [-2.672, 4.628, 0.0], [0.0, 0.0, 38.4]], "symbols": "Hf W Hf W W W Hf W Hf W W W Hf W Hf W W W Ga Mo C Mo Ga Mo C Mo Ga Mo C Mo Ga Mo C Mo Ga Mo C Mo Ga Mo C Mo", "substrate_atoms": 18, "positions_from_the_learned_potential_A": [[2.68, 1.55, 7.07], [0.01, 0.0, 7.48], [0.01, 3.09, 7.99], [4.01, 0.77, 9.6], [1.34, 0.77, 9.6], [2.68, 3.08, 9.6], [0.0, 3.09, 11.24], [2.67, 1.54, 11.78], [0.0, 0.0, 12.33], [1.34, 2.31, 13.97], [4.01, 2.31, 13.97], [2.67, 0.0, 13.97], [2.67, 4.63, 15.65], [0.0, 3.09, 16.16], [2.67, 1.54, 16.75], [-1.35, 3.86, 18.31], [1.34, 3.87, 18.3], [0.01, 1.53, 18.3], [0.91, 4.62, 31.33], [2.68, 1.53, 29.26], [4.46, 1.53, 28.12], [0.89, 4.62, 26.96], [2.68, 1.53, 24.91], [0.9, 4.62, 22.83], [4.36, 1.54, 21.66], [2.68, 1.53, 20.17], [0.91, 1.54, 31.33], [0.0, 3.08, 29.26], [1.78, 3.08, 28.12], [0.89, 1.53, 26.96], [0.0, 3.08, 24.91], [0.9, 1.53, 22.83], [1.84, 3.0, 21.66], [0.01, 3.08, 20.62], [-1.77, 3.08, 31.33], [2.68, 4.62, 29.26], [-0.89, 4.62, 28.12], [3.57, 3.08, 26.96], [2.68, 4.62, 24.91], [3.57, 3.08, 22.83], [1.83, 0.08, 21.66], [-2.67, 4.62, 20.6]], "relaxed_positions_A": [[2.68, 1.55, 7.07], [0.01, 0.0, 7.48], [0.01, 3.09, 7.99], [4.01, 0.77, 9.6], [1.34, 0.77, 9.6], [2.68, 3.08, 9.6], [0.0, 3.09, 11.24], [2.67, 1.54, 11.78], [0.0, 0.0, 12.33], [1.34, 2.31, 13.96], [4.0, 2.31, 13.97], [2.67, 0.0, 13.97], [2.67, 4.63, 15.61], [0.0, 3.09, 16.14], [2.67, 1.54, 16.72], [-1.36, 3.85, 18.31], [1.34, 3.88, 18.31], [0.02, 1.52, 18.31], [0.91, 4.62, 31.36], [2.68, 1.53, 29.3], [4.46, 1.53, 28.15], [0.9, 4.62, 27.0], [2.68, 1.53, 24.94], [0.89, 4.63, 22.88], [4.4, 1.53, 21.71], [2.69, 1.53, 20.38], [0.91, 1.54, 31.36], [0.01, 3.08, 29.3], [1.79, 3.08, 28.15], [0.9, 1.53, 27.0], [0.01, 3.08, 24.94], [0.92, 1.53, 22.87], [1.83, 3.02, 21.7], [0.01, 3.08, 20.66], [-1.76, 3.08, 31.36], [2.68, 4.62, 29.3], [-0.88, 4.62, 28.15], [3.58, 3.08, 27.0], [2.68, 4.62, 24.94], [3.57, 3.06, 22.86], [1.82, 0.05, 21.7], [-2.66, 4.62, 20.63]], "largest_force_eV_per_A": 0.077}, "run_times": ["structure search with the learned potential PET-MAD and D3 (42 atoms): 131 s on 16 vCPUs (AMD EPYC).", "r²SCAN+rVV10 relaxation of a slab in our DFT code, 5 runs (18 to 42 atoms): 70 to 151 s each on 16 vCPUs (AMD EPYC, Intel Xeon).", "r²SCAN+rVV10 single point of a slab in our DFT code, 5 runs (18 to 42 atoms): 24 to 259 s each on 16 vCPUs (AMD EPYC, Intel Xeon)."]}